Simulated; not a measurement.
{"material": "amorphous SiO₂/largely crystalline HfO₂ with an oxide layer of 50% Al and 50% Sn", "family": "dipole layers between amorphous silica and largely crystalline hafnia", "design": {"dopant": "Al", "codopant": "Sn", "share": 50}, "added_cations_1e14_per_cm2": {"Al": 3.63, "Sn": 3.63}, "method": "Learned potentials made this structure. NEP89 quenched the two films, and PET-MAD relaxed them, and then, with every mass set to 25 u, melted the middle of the stack at 5000 K, held it at 3200 K for 4.5 ps, cooled it to 1400 K in 9 ps and then to 100 K, and relaxed it. r²SCAN at 500 eV (PAW, Γ point, dipole correction) then relaxed it for up to 12 steps, towards 0.12 eV/Å. Atoms tagged 0 stayed where the potentials put them, and those tagged 2 moved as one body. The undoped stacks' and crystalline oxides' values were calculated beforehand in the DFT code, with the same PAW files. A threshold shift is the vacuum step of a blank, which is the same stack with a layer of HfO₂, less this stack's.", "check_against_measurements": "This method missed its check: for six elements, differences between mean shifts were 0.32 V off, where 0.25 was allowed and predicting no change gives 0.44. That supports a large change's direction, and not its size. The other quantities are unchecked. Measured with Al alone, in other stacks: +40 mV for each 10¹⁴/cm² (Suarez-Segovia et al., IEEE Electron Device Letters), and +0.12 V for 0.56 nm of its oxide (Zheng et al., IEEE Transactions on Electron Devices, 2022). No measured shift was compared for Sn.", "limits": "There is no silicon channel, gate metal or fixed charge, and the layer was put at the interface by hand. The potentials have no explicit long-range electrostatics. PET-MAD's energies favour large dipoles more than r²SCAN's do, so it probably exaggerates differences between layers. The slab's free faces can set its gap. The melt's height is fixed by an assumed volume for each oxide, which the added thickness mostly repeats.", "note": "This is one small glass. Its step scatters from glass to glass by 0.6 to 1.2 V, depending on the layer, so only the mean of many is a prediction. A state's shares are as the DFT code divides it among the atoms, and another division would give other shares.", "zero_of_the_shifts": "The blank only adds HfO₂ to HfO₂, which should shift nothing, yet its vacuum step lies 0.26 ± 0.05 V from that of the stack with no layer, for an unknown cause. So the zero of these shifts is unsure by about that much, and those from the blank were mostly more negative than the measured ones.", "threshold_shift_of_all_cells_V": {"mean": 0.034, "standard_error": 0.079, "cells": 118, "mean_from_the_stack_with_no_layer": 0.298}, "r2SCAN": {"vacuum_step_hafnia_less_silica_eV": -2.381, "slab_gap_eV": 2.898, "highest_filled_state_shares": {"Si": 0.03, "O": 0.96, "Hf": 0.0, "Al": 0.01, "Sn": 0.0}, "lowest_empty_state_shares": {"Si": 0.01, "O": 0.56, "Hf": 0.09, "Al": 0.02, "Sn": 0.33}, "threshold_shift_V": 0.854, "largest_force_left_eV_per_angstrom": 0.096, "dopants": {"Al": {"effective_coordination_number": 4.0, "oxygen_bond_angstrom": 1.781, "share_of_its_oxygens_on_Si": 0.46, "share_of_its_oxygens_on_Hf": 0.31}, "Sn": {"effective_coordination_number": 5.26, "oxygen_bond_angstrom": 2.07, "share_of_its_oxygens_on_Si": 0.15, "share_of_its_oxygens_on_Hf": 0.7}}, "Si_O_Si_bridges": 44, "oxygens_on_one_Si": 8, "O_O_bonds": 0}, "structure_from_the_learned_potentials": {"cell_angstrom": [10.5, 10.5, 29.0], "elements": "Si O O O O O O O O O Si O Si O O Si Si Si O O O O Si O O O O O Si O O Si O O O Si Si O O O O O O O O Si O Si O O Si Si Si O Si Si Si Si O O Si O O Si O O O Si O O Si O O O Hf Hf Hf O O Hf Hf O O O O Hf O O O Hf O O Hf O O O Hf O O Hf Hf Hf O Hf O O O O Hf O Hf O O O Hf Hf O O O O Hf O Hf O Hf O O O O Hf O O O O O O O Hf O O O O Hf Hf O O O O Al O O Sn Sn Al Sn O O O O O O Al O Sn O Al", "tags": "1011111110001011000010010010010011111100010010001011111110001100110001112112111111112222111212121212212112212222211121222121221212221121112112221111111111111111111111", "positions_angstrom": [[5.895, 4.84, 11.885], [1.604, 3.578, 8.618], [8.951, 1.622, 9.69], [0.526, 2.806, 10.861], [7.433, 5.315, 11.64], [8.024, 9.643, 9.759], [7.246, 0.051, 12.09], [4.886, 5.687, 10.932], [5.401, 9.565, 10.58], [5.848, 6.997, 8.98], [1.526, 3.075, 7.084], [8.261, 9.441, 5.353], [8.506, 0.288, 13.088], [1.726, 1.472, 7.019], [9.446, 6.972, 12.294], [9.627, 7.832, 13.691], [8.939, 3.014, 5.999], [4.393, 4.19, 7.026], [9.164, 0.213, 7.476], [5.529, 4.785, 5.968], [4.372, 1.442, 9.972], [5.599, 0.946, 6.182], [9.341, 0.075, 5.859], [9.613, 1.161, 12.264], [7.541, 5.536, 7.538], [2.897, 3.779, 6.421], [4.023, 1.726, 12.516], [0.413, 10.182, 5.597], [8.28, 0.438, 8.797], [2.32, 7.168, 12.046], [4.138, 5.215, 8.259], [7.196, 8.347, 5.985], [1.245, 5.395, 10.426], [7.144, 7.958, 11.602], [0.462, 0.182, 10.107], [10.162, 1.444, 10.762], [1.38, 9.502, 9.484], [6.414, 9.504, 16.162], [1.435, 9.415, 7.837], [3.192, 10.084, 5.949], [8.231, 4.339, 5.296], [7.879, 0.926, 14.419], [5.116, 2.912, 7.722], [6.744, 0.899, 8.512], [8.432, 6.737, 9.71], [7.1, 5.345, 5.978], [7.702, 2.66, 7.023], [7.386, 6.855, 8.481], [2.834, 9.817, 10.106], [7.171, 6.848, 5.298], [1.596, 3.832, 10.205], [4.525, 6.221, 9.463], [3.617, 0.607, 13.557], [5.679, 3.319, 11.333], [4.292, 10.356, 9.735], [8.161, 6.722, 11.323], [6.951, 9.431, 10.981], [1.708, 10.411, 6.58], [7.702, 8.119, 7.515], [9.097, 1.572, 5.208], [4.286, 2.525, 11.152], [5.545, 4.978, 13.422], [4.488, 10.1, 8.178], [6.295, 1.896, 7.32], [0.864, 8.058, 10.009], [1.395, 2.519, 16.595], [5.653, 8.899, 6.003], [4.717, 10.113, 6.568], [10.487, 3.394, 6.51], [3.052, 3.523, 10.841], [1.882, 6.892, 10.548], [3.184, 7.085, 9.581], [4.744, 5.974, 23.792], [1.168, 6.029, 20.111], [5.172, 5.864, 18.302], [6.183, 9.477, 22.266], [0.027, 2.514, 18.476], [3.442, 5.287, 15.243], [8.721, 7.18, 14.852], [7.925, 0.726, 19.697], [2.505, 7.62, 19.606], [3.886, 1.014, 17.979], [9.079, 2.474, 19.963], [6.447, 4.222, 18.286], [2.302, 5.976, 23.741], [0.933, 2.476, 22.26], [9.995, 9.476, 23.792], [5.068, 0.727, 21.974], [3.771, 5.948, 19.888], [5.399, 2.481, 18.135], [8.634, 7.354, 17.697], [10.317, 7.726, 21.978], [5.249, 9.657, 18.166], [5.069, 7.725, 21.979], [0.874, 7.74, 18.238], [10.318, 4.227, 21.976], [0.075, 9.645, 18.433], [2.302, 2.476, 23.734], [6.425, 6.007, 20.058], [8.849, 4.224, 23.369], [6.186, 2.476, 22.27], [7.884, 4.179, 19.69], [9.995, 5.975, 23.792], [7.675, 7.698, 19.614], [6.469, 9.451, 20.107], [5.068, 4.225, 21.978], [2.344, 0.724, 21.778], [0.698, 7.874, 14.174], [0.934, 5.977, 22.266], [2.303, 9.48, 23.739], [3.596, 4.224, 23.366], [7.554, 2.479, 23.748], [7.596, 4.221, 21.785], [5.766, 2.013, 16.243], [2.739, 4.184, 19.771], [10.352, 5.908, 18.4], [7.596, 0.731, 21.785], [1.286, 2.473, 20.132], [7.595, 7.726, 21.784], [4.744, 9.475, 23.79], [3.596, 0.724, 23.364], [9.386, 0.818, 18.088], [6.183, 5.975, 22.268], [2.914, 1.396, 14.781], [3.598, 7.724, 23.367], [7.553, 9.479, 23.739], [3.321, 7.095, 17.711], [2.346, 4.227, 21.78], [1.233, 9.476, 20.12], [8.848, 7.725, 23.368], [9.997, 2.474, 23.789], [10.317, 0.725, 21.974], [9.213, 9.369, 13.417], [9.303, 4.147, 18.076], [4.744, 2.473, 23.792], [6.563, 2.445, 20.086], [3.884, 4.135, 17.854], [2.793, 0.785, 19.782], [7.554, 5.977, 23.741], [8.984, 9.339, 19.662], [8.963, 6.014, 19.874], [2.346, 7.725, 21.784], [0.933, 9.476, 22.264], [8.849, 0.725, 23.368], [2.687, 9.944, 12.991], [1.391, 0.741, 18.325], [3.876, 2.52, 19.932], [3.722, 9.394, 19.532], [4.765, 8.905, 15.126], [5.737, 7.524, 14.651], [3.217, 7.993, 14.699], [1.937, 7.636, 16.209], [2.298, 4.305, 16.438], [5.071, 5.819, 14.825], [7.265, 7.501, 16.12], [1.308, 4.315, 18.34], [3.886, 9.521, 16.581], [5.018, 10.447, 14.216], [6.092, 7.774, 18.158], [6.517, 0.702, 18.283], [6.009, 5.855, 16.384], [6.404, 0.697, 15.289], [0.945, 5.883, 16.4], [2.457, 0.628, 16.496], [1.137, 9.531, 16.479], [2.189, 8.31, 13.279]]}, "structure_after_r2SCAN": {"cell_angstrom": [10.5, 10.5, 29.0], "elements": "Si O O O O O O O O O Si O Si O O Si Si Si O O O O Si O O O O O Si O O Si O O O Si Si O O O O O O O O Si O Si O O Si Si Si O Si Si Si Si O O Si O O Si O O O Si O O Si O O O Hf Hf Hf O O Hf Hf O O O O Hf O O O Hf O O Hf O O O Hf O O Hf Hf Hf O Hf O O O O Hf O Hf O O O Hf Hf O O O O Hf O Hf O Hf O O O O Hf O O O O O O O Hf O O O O Hf Hf O O O O Al O O Sn Sn Al Sn O O O O O O Al O Sn O Al", "tags": "1011111110001011000010010010010011111100010010001011111110001100110001112112111111112222111212121212212112212222211121222121221212221121112112221111111111111111111111", "positions_angstrom": [[5.833, 4.822, 11.914], [1.604, 3.578, 8.618], [8.944, 1.622, 9.694], [0.509, 2.798, 10.867], [7.373, 5.312, 11.712], [8.019, 9.644, 9.771], [7.208, 0.042, 12.1], [4.865, 5.663, 10.925], [5.38, 9.539, 10.578], [5.848, 6.997, 8.98], [1.526, 3.075, 7.084], [8.261, 9.441, 5.353], [8.47, 0.277, 13.09], [1.726, 1.472, 7.019], [9.383, 6.938, 12.345], [9.557, 7.822, 13.718], [8.939, 3.014, 5.999], [4.393, 4.19, 7.026], [9.164, 0.213, 7.476], [5.529, 4.785, 5.968], [4.369, 1.419, 10.017], [5.599, 0.946, 6.182], [9.341, 0.075, 5.859], [9.576, 1.157, 12.272], [7.541, 5.536, 7.538], [2.897, 3.779, 6.421], [3.935, 1.709, 12.561], [0.413, 10.182, 5.597], [8.28, 0.438, 8.797], [2.274, 7.162, 12.056], [4.138, 5.215, 8.259], [7.196, 8.347, 5.985], [1.238, 5.386, 10.432], [7.117, 7.961, 11.621], [0.443, 0.165, 10.129], [10.144, 1.436, 10.768], [1.366, 9.496, 9.48], [6.342, 9.447, 16.205], [1.435, 9.415, 7.837], [3.192, 10.084, 5.949], [8.231, 4.339, 5.296], [7.831, 0.877, 14.444], [5.116, 2.912, 7.722], [6.744, 0.899, 8.512], [8.401, 6.711, 9.742], [7.1, 5.345, 5.978], [7.702, 2.66, 7.023], [7.386, 6.855, 8.481], [2.818, 9.81, 10.111], [7.171, 6.848, 5.298], [1.581, 3.821, 10.203], [4.524, 6.218, 9.456], [3.546, 0.58, 13.594], [5.637, 3.286, 11.406], [4.279, 10.341, 9.731], [8.107, 6.706, 11.35], [6.93, 9.428, 10.974], [1.708, 10.411, 6.58], [7.702, 8.119, 7.515], [9.097, 1.572, 5.208], [4.245, 2.498, 11.19], [5.427, 4.954, 13.446], [4.488, 10.1, 8.178], [6.295, 1.896, 7.32], [0.853, 8.048, 10.005], [1.312, 2.433, 16.646], [5.653, 8.899, 6.003], [4.717, 10.113, 6.568], [10.487, 3.394, 6.51], [3.025, 3.5, 10.859], [1.869, 6.885, 10.546], [3.181, 7.083, 9.598], [4.704, 5.874, 23.848], [1.108, 5.922, 20.169], [5.096, 5.77, 18.333], [6.143, 9.377, 22.322], [-0.074, 2.418, 18.52], [3.344, 5.261, 15.338], [8.642, 7.226, 14.907], [7.843, 0.627, 19.752], [2.433, 7.524, 19.651], [3.775, 0.946, 18.011], [8.998, 2.383, 20.012], [6.354, 4.128, 18.336], [2.262, 5.876, 23.797], [0.893, 2.376, 22.317], [9.955, 9.376, 23.848], [5.028, 0.627, 22.031], [3.7, 5.853, 19.925], [5.312, 2.386, 18.168], [8.536, 7.278, 17.741], [10.277, 7.626, 22.034], [5.153, 9.566, 18.193], [5.029, 7.625, 22.035], [0.792, 7.642, 18.304], [10.278, 4.127, 22.032], [-0.014, 9.535, 18.483], [2.262, 2.376, 23.79], [6.352, 5.917, 20.102], [8.809, 4.124, 23.426], [6.146, 2.376, 22.327], [7.8, 4.09, 19.738], [9.955, 5.875, 23.848], [7.593, 7.61, 19.664], [6.397, 9.347, 20.169], [5.028, 4.124, 22.034], [2.304, 0.623, 21.835], [0.629, 7.822, 14.212], [0.894, 5.876, 22.322], [2.263, 9.379, 23.795], [3.556, 4.123, 23.423], [7.514, 2.378, 23.804], [7.556, 4.121, 21.841], [5.715, 1.91, 16.3], [2.658, 4.094, 19.816], [10.268, 5.819, 18.458], [7.556, 0.631, 21.842], [1.202, 2.374, 20.173], [7.555, 7.625, 21.84], [4.704, 9.375, 23.846], [3.556, 0.624, 23.42], [9.284, 0.717, 18.154], [6.143, 5.874, 22.324], [2.856, 1.337, 14.849], [3.558, 7.624, 23.424], [7.513, 9.379, 23.795], [3.228, 7.014, 17.752], [2.306, 4.127, 21.836], [1.152, 9.396, 20.172], [8.808, 7.625, 23.424], [9.957, 2.374, 23.846], [10.277, 0.625, 22.03], [9.198, 9.366, 13.422], [9.21, 4.061, 18.142], [4.704, 2.373, 23.849], [6.49, 2.357, 20.146], [3.792, 4.045, 17.893], [2.69, 0.697, 19.82], [7.514, 5.877, 23.797], [8.905, 9.237, 19.717], [8.89, 5.931, 19.927], [2.306, 7.625, 21.84], [0.893, 9.376, 22.32], [8.809, 0.625, 23.425], [2.606, 9.917, 13.049], [1.286, 0.641, 18.353], [3.784, 2.427, 19.983], [3.631, 9.307, 19.559], [4.673, 8.859, 15.145], [5.646, 7.47, 14.715], [3.138, 7.939, 14.725], [1.858, 7.534, 16.219], [2.203, 4.222, 16.489], [4.974, 5.768, 14.866], [7.168, 7.446, 16.162], [1.217, 4.226, 18.381], [3.806, 9.453, 16.609], [4.949, 10.405, 14.248], [6.004, 7.689, 18.198], [6.404, 0.607, 18.372], [5.942, 5.774, 16.416], [6.349, 0.629, 15.297], [0.853, 5.798, 16.445], [2.355, 0.539, 16.533], [1.063, 9.421, 16.535], [2.112, 8.275, 13.303]]}, "run_times": ["melt and quench of 2 cells with the learned potential PET-MAD, 64 runs (166 atoms): 2,218 to 4,771 s each on 4 vCPUs (AMD EPYC, Intel Xeon).", "r²SCAN relaxation, 128 runs (166 atoms): 93 to 1,556 s each on 16 vCPUs (AMD EPYC, Intel Xeon).", "HSE06 single point, 4 runs (166 atoms): 420 to 564 s each on 16 vCPUs (AMD EPYC)."]}